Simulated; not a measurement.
{"formula": "MgZnO2", "space_group": "Pna2_1", "property": "Pockels effect", "method": {"name": "r²SCAN perturbation theory for χ⁽²⁾, the Raman tensors, the Born charges and the vibrations at Γ, in a clamped cell at 0 K and at low optical frequency", "program": "The DFT code, with our own scripts for combining those by Veithen, Gonze and Ghosez's formula", "known_error": "In our tests on ten bulk crystals with gaps over 1.5 eV in r²SCAN, a main entry was typically 16% from the measured one and 0.6 to 1.3 times it, but three or four times off against films of AlN and GaN, and other entries were rougher."}, "notes": ["r is in Voigt's notation, with x, y and z along a, b and c. Symmetry gives the entries that aren't listed, and all change sign in the inverted crystal.", "Each largest value is over all polarisations of the light and directions of the field. The field's sense, which isn't given, is the one that makes r positive, and its parts' signs follow that.", "A field E changes the refractive index n by −n³rE/2.", "r²SCAN can make the gap of an oxide of Zn far too narrow and the electrons' response too large, as in our tests it made ZnO's d₃₃ three times what Zu et al. (arXiv:2304.14532) measured.", "The remaining notes are on the crystal's structure and ground state.", "The gap in r²SCAN is typically 20 to 30% too narrow, by our tests."], "values": {"largest_r_pm_per_V": 3.27, "largest_n3r_pm_per_V": 20.7, "largest_n3r_over_the_permittivity_along_the_field_pm_per_V": 2.7, "of_the_largest_r": {"light_polarised": "along c", "field": "along c", "electrons_part_pm_per_V": 1.92, "ions_part_pm_per_V": 1.35, "clamped_permittivity_along_the_field": 7.68, "vibrations_that_give_most": [{"frequency_cm-1": 429, "part_pm_per_V": 1.09, "kinetic_energy": "70% on O and 25% on Mg"}]}, "r_pm_per_V": {"r33": -3.27, "r23": 1.34, "r13": 1.22, "r42": 1.06, "r51": 1.05}, "electrons_parts_pm_per_V": {"r33": -1.92, "r23": 0.61, "r13": 0.6, "r42": 0.59, "r51": 0.59}, "ions_parts_pm_per_V": {"r33": -1.35, "r23": 0.73, "r13": 0.62, "r42": 0.47, "r51": 0.46}, "refractive_indices_for_light_polarised": {"along a": 1.835, "along b": 1.83, "along c": 1.851}}, "structure": {"cell": {"a": 5.644, "b": 6.494, "c": 5.154}, "sites": [["Mg", "4a", 0.0863, 0.1249, 0], ["Zn", "4a", 0.0825, 0.6251, -0.0002], ["O", "4a", 0.083, 0.1232, 0.6164], ["O", "4a", 0.0825, 0.6267, 0.6142]], "relaxed_in": "r²SCAN", "starting_structure": "a calculated one from the Alexandria database"}, "ground_state": {"method": "r²SCAN", "program": "dft", "energy_above_hull_meV_per_atom": 52, "magnetic_order": "none"}, "notes_on_the_results": {"notes": ["The electrons' response keeps r²SCAN's own gap, which is about 2.7 eV on its k-mesh, though a mesh can miss the band edges. The cell is clamped, as above its acoustic resonances, so the part that a piezoelectric strain adds is left out.", "The product n³r is largest for about the same light and field as r.", "The ratio of n³r to the clamped permittivity along the field is largest for about the same light and field as r."]}, "run_times": {"this_property": ["r²SCAN DFPT Raman tensors and χ⁽²⁾ with their ground state (16 atoms, 80 k-points, 150-point k-mesh for the density and further k-points of its own for the field's response): 3.2 min on 16 vCPUs (AMD EPYC).", "r²SCAN DFPT Γ-point phonons, permittivity and Born charges with their ground state (16 atoms, 96 k-points, further k-points of its own for the field's response): 69 s on 16 vCPUs (AMD EPYC).", "Together these used 70 vCPU-minutes."]}}